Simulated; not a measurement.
{"formula": "MgS", "space_group": "R3m", "property": "point defect", "of": {"defect": "interstitial Li"}, "method": {"name": "HSE06 supercell at one k-point, with the atoms held where r²SCAN left them after a search in PBEsol, and corrected for its size", "program": "VASP 6.6.1, with our DFT code for the band gap and the permittivities, and pydefect 0.10.1 for the correction"}, "notes": ["Charges from +1 to −1 were calculated, in a supercell of 48 atoms whose images lie 10.6 Å apart. There, at one mean-value k-point, away from Γ, VASP relaxed eight defect structures with PBEsol, and then, with r²SCAN, the best at each charge that the defect held. A relaxation stops, often at its first step in the second functional, once it is predicted to gain under 4 meV more in the first or 8 meV in the second, and that gain is counted. One that runs out of steps may have up to 50 meV left. The size correction (after Kumagai and Oba) uses a static permittivity of 6.2 to 6.5 by axis.", "Only its likeliest places were calculated, so a lower one may have been missed. Only the nearest neighbours are listed, so longer bonds may be left out.", "The remaining notes are on the crystal's structure and ground state.", "The gap in r²SCAN is typically 20 to 30% too narrow, by our tests."], "caution": "Some of these results are doubtful; see the notes after them.", "structure": {"cell": {"a": 4.019, "c": 29.198}, "sites": [["Mg", "3a", 0, 0, 0], ["Mg", "3a", 0, 0, 0.2217], ["Mg", "3a", 0, 0, 0.4442], ["S", "3a", 0, 0, 0.084], ["S", "3a", 0, 0, 0.306], ["S", "3a", 0, 0, 0.5282]], "relaxed_in": "r²SCAN", "starting_structure": "a calculated one from the Alexandria database"}, "values": {"host_band_gap_eV": 4.53, "stable_charges": [1, 0], "transition_levels": [{"charges": "+1/0", "above_valence_band_eV": 4.43, "below_conduction_band_eV": 0.1, "kind": "shallow donor"}]}, "ground_state": {"method": "r²SCAN", "program": "our DFT code", "energy_above_hull_meV_per_atom": 26, "magnetic_order": "none"}, "notes_on_the_results": {"notes": ["VASP then ran HSE06 on two of the defect's structures and on the perfect cell, with the atoms held. Those are the states that were stable in r²SCAN or might become so, and the hybrid hasn't tested any other charge. The valence-band top is the perfect cell's highest level, moved by r²SCAN's step from its k-point to the true top, and the gap of 4.5 eV is HSE06's by our DFT code.", "As the Fermi level rises through the gap, the defect's charge goes from +1 to 0. (+1/0) is shallow: no deeper state of its electron was found, and a hydrogen-like model with a calculated band mass of 0.28 free-electron masses binds it by roughly 0.097 eV. No negative state was found to be stable in the gap.", "Counting from the valence-band top, the study from r²SCAN's energies, in the same gap, has (+1/0) shallow, about 0.097 eV from the conduction-band bottom by a hydrogen-like model.", "At a charge of +1, it has 4 S at 2.38 Å.", "In HSE06 some of the charge is in a band at a charge of 0, so that state is left out.", "These further numbers aren't settled. A state at a charge of 0 isn't counted, since some of the charge is in a band. If it is counted, then by HSE06's own states, at +1 and 0, (+1/0) lies 0.28 eV inside the conduction band. The energy of so spread an electron depends on the cell. At its one k-point, the perfect crystal's lowest empty level lies 0.79 eV above the conduction-band bottom, and the electron gains up to 0.12 eV by exchange with itself.", "A shallow level's depth isn't the hybrid's own, since the model takes its mass and permittivity from the study in r²SCAN. HSE06 often makes so wide a gap too narrow, by a few tenths of an eV or, in the widest, by over 2 eV, so levels may lie further from one edge or both than is given, and one just inside the true gap may be missed.", "The remaining notes are on the crystal's structure and ground state.", "The crystal lies 26 meV per atom above another structure of this formula, a measured one (COD 9008672) in space group Fm-3m."], "on_the_method": {"known_error": "This sort of defect wasn't checked systematically, but donors' levels deeper than 0.1 eV were 0.3 eV from measured ones on average, and anion vacancies' 0.5 eV."}}, "run_times": {"this_property": ["Our DFT code, r²SCAN single point (6 atoms, 100 k-points): 4 s on 4 vCPUs (AMD EPYC).", "Our DFT code, HSE06 single point with band energies (6 atoms, 49 k-points, bands at 1 k-point): 17 s on 16 vCPUs (AMD EPYC).", "Our DFT code, r²SCAN single point with band energies (6 atoms, 147 k-points, bands at 4 k-points): 5 s on 4 vCPUs (AMD EPYC).", "Our DFT code, r²SCAN DFPT Γ-point phonons, permittivity and Born charges with their ground state (6 atoms, 100 k-points, further k-points of its own for the field's response): 11 s on 16 vCPUs (AMD EPYC).", "pydefect, finite-size charge corrections, 9 runs: 1 to 2 s each on 4 vCPUs (AMD EPYC), summing to 17 s.", "Its runs, timed or not, include those on the perfect crystal, and the semilocal search for the defect's structures."]}}